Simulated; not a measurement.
{"title": "Selective deposition: the packing of a layer of triazole [1,2,4-triazole] on bare Mo(110)", "series": [{"series": "Selective deposition: a layer of triazole [1,2,4-triazole] on each surface", "what_changes": "the surface"}, {"series": "Selective deposition: a layer of each inhibitor on bare Mo(110)", "what_changes": "the inhibitor"}], "layer": "a layer of C₂H₃N₃ from triazole, held by N–Mo and C–Mo bonds", "equation": "triazole → C₂H₃N₃*", "notation": "A star marks what is bound to the surface.", "method": {"slab": "The slab was cut from the bulk crystal, with 4 atomic layers. The lowest 2 are held at the bulk's places. Its pattern was then repeated in a wider cell. For this record DFT relaxed all but the 44 held atoms of the slab's 88 (Mo₈₈), in a periodic cell of 12.96 by 13.34 Å at 117° (1.54 nm²) that is 25 Å high.", "dft": "Plane-wave PAW DFT, with a cutoff of 510 eV (around which the plane waves fade out), a 2×2 mesh of k-points shifted from Γ by 0.5 and 0.5 of a step, Gaussian smearing of 0.2 eV and a dipole correction. Each gas is one molecule in a box, at the same cutoff. Structures were converged on r²SCAN+rVV10's own forces, nearly always to 0.04 eV/Å, and to 0.1 unless a doubt says otherwise, by our optimiser, in which a learned potential only chooses the next point. Each energy is then a single point with a search for lower electronic states, magnetic ones included. The values in optB88-vdW, rev-vdW-DF2 and RPBE are such single points on r²SCAN+rVV10's structures, and not those methods' own minima or saddles. RPBE has no dispersion term, so can put a state that dispersion binds, as it does a large adsorbed molecule, far too high.", "form": "Its form is the product of a first reaction on the clean face: scission of its N–N bond. Our rule on r²SCAN+rVV10's rates picked it as the likeliest to last, of the forms that were calculated.", "search": "Molecules were added one at a time, from 501 starts in all, which the potential PET-MAD (PET-MAD-S 1.6, learned from r²SCAN without spin), with D3(BJ) added, relaxed and ranked. The molecules could change their sites, and evenly spaced starts were tried too. The best were also annealed from 450 K with a second learned potential. At each listed coverage DFT took a few steps from the best few of each search, and relaxed the lowest. A lower packing may exist."}, "known_errors": ["This method's transition states missed our check against measurements: r²SCAN+rVV10 put 18 of 19, mostly of small molecules on silicon and metals, lower against the gas than experiments do, and was off by 0.38 eV on average (76% of their mean size, or 3.7 decades in a rate at 250 °C), and rev-vdW-DF2 by 0.30 eV (59%). A second check judged r²SCAN+rVV10's mean errors by pass marks that we fixed beforehand. Its measurements are mostly of small molecules, and its desorptions mostly of weakly bound ones, near 200 K. The 55 free-energy barriers to desorption from metals were 22% off, mostly too high, which passes, but is no better than guessing one value for all (rev-vdW-DF2 was 30% off, mostly too low, and misses). Without Au and Ag r²SCAN+rVV10's error is 32%, which would miss. The 31 on bare oxides and graphite were 18% off, which passes (rev-vdW-DF2 was 29% off, and misses). The 20 prefactors of desorption were 1.5 decades off, mostly too high, which only just passes, but is no better than guessing one value for all. The 16 free-energy barriers to a first reaction on metals were 26% off, mostly too low, which misses (rev-vdW-DF2 was 26% off, mostly too low, and misses). The 14 free-energy barriers to a layer's decomposition on metals were 51% off, mostly too high, which misses, and is no better than guessing one value for all (rev-vdW-DF2 was 50% off, and misses). The worst was four times too high, in a perfect layer that left its fragments no free site, and 3 more layers gave no value. The 10 chances that a precursor reacts at a collision were 4.2 decades off, too high in 8, which misses, and is no better than guessing one value for all (rev-vdW-DF2 was 4.0 decades off, too high in 8, and misses). About half of those references are our estimates from the dose that saturates a face, whereas the calculation is for its best site. The 12 chances that H₂ or CH₄ reacts at a collision with a metal were 1.6 decades off, too high in 12, which passes (rev-vdW-DF2 was 1.0 decades off, too high in 10, and passes). The 43 full layers' densities were 27% off, which misses. On metals the outcome was right for 42 of 43 molecules that react on heating, and 18 of 27 that leave whole, which misses. Another 5 of its slowest cases hadn't ended. No rate was checked for a precursor of Mo, Ru or Hf, on a native oxide, or for any precursor on a layer.", "Of 30 random early layers that were searched again, twice as hard and from another seed, 28 (nine on conductors) were compared in r²SCAN+rVV10, as the other two had since been given another form. The full layer's count changed in 10 (36%), by one molecule in seven and by two in three, so its density is rough. At the same coverage the mean energy of adding moved by 0.05 eV on average (4% of its mean size), either way. The first molecule's moved by over 0.1 eV in five, and by 0.69 eV (32%) at most.", "Every molecule takes one form, that of the first on the clean face, and counts only if it lies about as close to the face as that. Later reactions, such as further bonds to the face or cross-links, are left out, as are the barriers to adding each molecule. The cell holds a whole number of molecules, so the density comes in steps of 0.65 per nm². A real layer has disorder and gaps that so small a cell can't show.", "Energies are electronic ones, extrapolated to no smearing, with no zero-point, thermal or entropy terms and no spin–orbit coupling. They hold for this slab and coverage, and the slab's size wasn't varied for this case.", "These are calculated steps on ideal slabs, and no forecast of whether or where a film grows, even where the methods agree. A rule that we built on such steps called 22 of 50 published cases of selective deposition rightly (44%), where always saying “no selectivity” gets 25."], "coverages": {"about": "An energy of adding is the equation's, for each molecule that was added since the row before, and is negative where that is favourable. Heights are those of each molecule's top atom above the clean face's four highest heavy atoms. The hidden share and the widest opening (a circle's diameter) are of the molecules' van der Waals spheres, seen from straight above. The spacing is the mean distance to the nearest molecule's foot. Charges are Bader's, for each molecule's largest fragment. All but the energies are r²SCAN+rVV10's.", "in_order": [{"molecules": 0, "per_nm2": 0.0, "dipole_e_Å": 0.1, "work_function_eV": 4.76}, {"molecules": 1, "per_nm2": 0.7, "energy_of_adding_eV": {"r²SCAN+rVV10": -4.88, "rev-vdW-DF2": -4.53, "optB88-vdW": -4.46, "RPBE": -3.01}, "bonds_to_the_face": {"C–Mo": {"for_each_molecule": 4.0, "mean_Å": 2.48}, "N–Mo": {"for_each_molecule": 6.0, "mean_Å": 2.13}}, "heights_Å": [2.7], "spacing_Å": 13.0, "hidden_share": 0.18, "widest_opening_Å": 9.2, "charge_e": -1.94, "dipole_e_Å": 0.4, "work_function_eV": 4.41}, {"molecules": 2, "per_nm2": 1.3, "bonds_to_the_face": {"C–Mo": {"for_each_molecule": 4.0, "mean_Å": 2.48}, "N–Mo": {"for_each_molecule": 6.0, "mean_Å": 2.13}}, "heights_Å": [2.7, 2.7], "spacing_Å": 6.0, "hidden_share": 0.36, "widest_opening_Å": 7.3, "charge_e": -1.97, "dipole_e_Å": 0.63, "work_function_eV": 4.12}, {"molecules": 3, "per_nm2": 2.0, "bonds_to_the_face": {"C–Mo": {"for_each_molecule": 4.0, "mean_Å": 2.48}, "N–Mo": {"for_each_molecule": 6.3, "mean_Å": 2.14}}, "heights_Å": [2.7, 2.7, 2.9], "spacing_Å": 5.7, "hidden_share": 0.53, "widest_opening_Å": 5.6, "charge_e": -2.04, "dipole_e_Å": 0.97, "work_function_eV": 3.69}, {"molecules": 4, "per_nm2": 2.6, "is": "the full layer", "bonds_to_the_face": {"C–Mo": {"for_each_molecule": 3.2, "mean_Å": 2.44}, "N–Mo": {"for_each_molecule": 6.2, "mean_Å": 2.14}}, "heights_Å": [2.7, 2.7, 2.8, 2.9], "spacing_Å": 5.6, "hidden_share": 0.7, "widest_opening_Å": 2.4, "charge_e": -2.04, "dipole_e_Å": 1.13, "work_function_eV": 3.49}, {"molecules": 5, "per_nm2": 3.3, "is": "one more than the full layer", "bonds_to_the_face": {"C–Mo": {"for_each_molecule": 2.6, "mean_Å": 2.44}, "N–Mo": {"for_each_molecule": 5.6, "mean_Å": 2.13}}, "heights_Å": [2.7, 2.7, 3.0, 3.3, 3.4], "spacing_Å": 4.5, "hidden_share": 0.81, "widest_opening_Å": 2.3, "charge_e": -1.87, "dipole_e_Å": 0.69, "work_function_eV": 4.02}]}, "full_layer": {"criterion": "By our own criterion the layer is full once further molecules would each gain over 2.0 eV less than the first, on average. That is, roughly and within bounds of our own, how much more weakly a molecule could bind and still be taken up and stay at 200 °C.", "molecules": 4, "per_nm2": 2.6, "count_by_each_method_among_the_listed_coverages": {"r²SCAN+rVV10": 4, "rev-vdW-DF2": 4, "optB88-vdW": 4, "RPBE": 4}}, "values": [{"quantity": "the energy of adding the first molecule", "eV": {"r²SCAN+rVV10": -4.88, "rev-vdW-DF2": -4.53, "optB88-vdW": -4.46, "RPBE": -3.01}, "agreement": "The slab's 3 methods with dispersion agree on the sign, and span 0.42 eV, or 9% of r²SCAN+rVV10's value. RPBE, without dispersion, has the same sign as r²SCAN+rVV10."}, {"quantity": "the mean energy of adding a molecule, up to the full layer", "eV": {"r²SCAN+rVV10": -5.01, "rev-vdW-DF2": -4.62, "optB88-vdW": -4.56, "RPBE": -3.03}, "agreement": "The slab's 3 methods with dispersion agree on the sign, and span 0.45 eV, or 9% of r²SCAN+rVV10's value. RPBE, without dispersion, has the same sign as r²SCAN+rVV10."}], "notes": ["On a 3×3 mesh of k-points, r²SCAN+rVV10 moves the first molecule's energy by -0.01 eV (0%).", "On a 3×3 mesh of k-points, r²SCAN+rVV10 moves the full layer's mean energy by +0.00 eV (0%)."], "structure": {"about": "The full layer as r²SCAN+rVV10 relaxed it, in Å, without the hydrogens on carbon. The vacuum lies along +z.", "cell_in_the_plane": [[12.96, 0.0], [-6.1, 11.86]], "molecules": ["C 3.70 0.20 14.59; N 4.95 0.77 14.82; C 6.16 0.13 14.67; N 6.27 -1.25 14.35; N 3.44 -0.98 13.93; H 6.37 -1.88 15.13", "C 11.96 0.41 14.64; N 10.72 -0.21 14.78; C 9.49 0.39 14.64; N 9.35 1.78 14.34; N 12.18 1.57 13.94; H 9.29 2.40 15.14", "C -0.37 5.76 14.60; N -1.64 5.25 14.85; C -2.82 5.93 14.67; N -2.86 7.31 14.35; N -0.05 6.93 13.95; H -3.01 7.95 15.12", "C 5.14 5.12 14.50; N 4.78 6.47 14.29; C 5.62 7.52 14.64; N 5.14 8.79 14.31; N 4.18 4.31 13.91; H 5.08 9.50 15.04"], "atoms_of_the_face_that_they_are_bonded_to": "Mo 6.22 6.46 12.67; Mo 4.12 11.23 12.71; Mo 3.78 8.67 12.61; Mo 3.40 5.93 12.68; Mo 8.00 1.66 12.69; Mo 1.51 10.77 12.70; Mo 1.20 8.07 12.63; Mo 0.75 5.42 12.60; Mo 5.69 3.76 12.62; Mo 5.37 1.22 12.76; Mo -1.15 10.15 12.70; Mo -1.51 7.71 12.70; Mo -1.93 4.74 12.80; Mo 2.94 3.24 12.62; Mo 2.66 0.54 12.57; Mo -3.90 9.73 12.62; Mo 8.81 7.01 12.69; Mo 0.44 2.70 12.65; Mo -0.03 0.04 12.58; Mo 6.49 9.17 12.67; Mo 10.66 2.29 12.71"}, "run_times": ["search for a layer's packing with the learned potential PET-MAD and D3(BJ), 10 runs (96 to 168 atoms): 205 to 525 s each on 32 vCPUs (AMD EPYC, Intel Xeon).", "r²SCAN+rVV10 relaxation, with the learned potential PET-MAD choosing the steps, 3 runs (88 to 112 atoms): 90 to 297 s each on 16 vCPUs (AMD EPYC, Intel Xeon).", "r²SCAN+rVV10 single point, with a search for lower electronic states, 13 runs (88 to 160 atoms): 691 to 1,178 s each on 16 vCPUs (AMD EPYC, Intel Xeon).", "anneals by molecular dynamics, and relaxations with a learned potential, and not DFT, 9 runs (96 to 160 atoms): 46 to 201 s each on one shared H100.", "r²SCAN+rVV10 start of a relaxation, with the learned potential PET-MAD choosing the steps, 45 runs (96 to 160 atoms): 124 to 1,851 s each on 16 vCPUs (AMD EPYC, Intel Xeon).", "r²SCAN+rVV10 relaxation of a molecule in the DFT code, with the learned potential PET-MAD choosing the steps (8 atoms): 347 s on 8 vCPUs (Intel Xeon).", "r²SCAN+rVV10 single point of a molecule in the DFT code, with a search for lower electronic states (8 atoms): 307 s on 8 vCPUs (Intel Xeon).", "search for a layer's weakest molecule with the learned potential PET-MAD and D3(BJ) (120 atoms): 29 s on 16 vCPUs (AMD EPYC).", "rev-vdW-DF2 single point, with a search for lower electronic states, 6 runs (88 to 128 atoms): 405 to 745 s each on 16 vCPUs (AMD EPYC, Intel Xeon).", "optB88-vdW single point, with a search for lower electronic states, 6 runs (88 to 128 atoms): 364 to 859 s each on 16 vCPUs (AMD EPYC, Intel Xeon).", "RPBE single point, with a search for lower electronic states, 6 runs (88 to 128 atoms): 378 to 781 s each on 16 vCPUs (AMD EPYC, Intel Xeon).", "rev-vdW-DF2 single point of a molecule in the DFT code, with a search for lower electronic states (8 atoms): 62 s on 8 vCPUs (Intel Xeon).", "optB88-vdW single point of a molecule in the DFT code, with a search for lower electronic states (8 atoms): 53 s on 8 vCPUs (Intel Xeon).", "RPBE single point of a molecule in the DFT code, with a search for lower electronic states (8 atoms): 35 s on 8 vCPUs (Intel Xeon).", "r²SCAN+rVV10 single point, with a search for lower electronic states, 2 runs (96 to 120 atoms): 490 to 1,837 s each on 32 vCPUs (AMD EPYC, Intel Xeon)."]}